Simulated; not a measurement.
{"formula": "ZrO2", "space_group": "P2_1/c", "property": "point defect", "of": {"defect": "Si on Zr's site"}, "method": {"name": "r²SCAN supercell at one k-point, searched from several starting structures in PBEsol, relaxed in VASP, given its energies by single points in our DFT code, corrected for its size, and set against HSE06's band edges, with VASP's changes of energy in a larger supercell of 144 atoms", "program": "VASP 6.6.1 for the supercells' structures, with our DFT code for their energies, our DFT code for the band edges and the permittivity, and pydefect 0.10.1 for the correction", "known_error": "This sort of defect wasn't checked systematically, but donors' levels deeper than 0.1 eV were 0.4 eV from measured ones on average, and anion vacancies' 0.6 eV; formation energies were 0.5 eV off for Schottky and Frenkel pairs, nearly all in halides, and a like calculation of neutral oxygen vacancies was 0.8 eV off; those tests had no larger supercell. All those tests but the oxygen vacancies' had VASP's energies for the supercells, and not our DFT code's. The cells weren't relaxed again in our DFT code, which would usually change the energies only slightly."}, "notes": ["Charges from +4 to −2 were calculated, in a supercell of 72 atoms whose images lie 9.6 Å apart. There, at one mean-value k-point, away from Γ, VASP relaxed 77 defect structures with PBEsol, and then, with r²SCAN, the best at each charge that the defect held. A relaxation stops, often at its first step in the second functional, once it is predicted to gain under 4 meV more in the first or 8 meV in the second, and that gain is counted. One that runs out of steps may have up to 50 meV left. The size correction (after Kumagai and Oba) uses a static permittivity of 17 to 23 by axis.", "The remaining notes are on the crystal's structure and ground state.", "The gap in r²SCAN is typically 20 to 30% too narrow, by our tests."], "structure": {"cell": {"a": 5.154, "b": 5.225, "c": 5.332, "beta": 99.41}, "sites": [["Zr", "4e", 0.2239, 0.0422, 0.2903], ["O", "4e", 0.0503, 0.7427, 0.5222], ["O", "4e", 0.4313, 0.1674, 0.6551]], "relaxed_in": "r²SCAN", "starting_structure": "a measured one from the Crystallography Open Database"}, "values": {"host_band_gap_eV": 5.21, "stable_charges": [4, 2, 0, -1, -2], "further_charges_may_be_stable": true, "transition_levels": [{"charges": "+4/+2", "above_valence_band_eV": 0.66, "below_conduction_band_eV": 4.55}, {"charges": "+2/0", "above_valence_band_eV": 1.13, "below_conduction_band_eV": 4.08}, {"charges": "0/-1", "above_valence_band_eV": 4.55, "below_conduction_band_eV": 0.66}, {"charges": "-1/-2", "above_valence_band_eV": 4.9, "below_conduction_band_eV": 0.31}], "formation_energy_with_fermi_level_at_valence_band_top_eV": {"+4": -0.78, "+3": -0.1, "+2": 0.53, "0": 2.79, "-1": 7.35, "-2": 12.24}, "formation_energy_with_fermi_level_in_mid_gap_eV": 2.79, "growth_for_these_energies": {"favours_the_defect": "most", "chemical_potentials_from_elements_at_0_K_eV": {"Si": -7.11, "Zr": -9.03}, "in_equilibrium_with": ["solid ZrSiO₄ from the Materials Project"]}, "unpaired_electrons": {"+4": 0, "+2": 0, "0": 0, "-1": 1, "-2": 0}}, "ground_state": {"method": "r²SCAN", "program": "our DFT code", "energy_above_hull_meV_per_atom": 0, "magnetic_order": "none"}, "notes_on_the_results": {"notes": ["Aligned by the mean electrostatic potential, HSE06's valence-band top lies 0.70 eV below r²SCAN's, and its conduction-band bottom 0.36 eV above r²SCAN's, whose gap is 4.15 eV with the supercell's settings. Unless it is said below, a deep level stays put while those edges move, so its depth changes by that edge's shift.", "The formation energies and levels are from single points in our DFT code with r²SCAN, at the same k-point, on the structures that VASP relaxed: the perfect cell's and the defect's at charges of +4, +3, +2, +1, 0, −1 and −2, and also as the trapped hole distorts it. The elements' energies are our DFT code's too, as the chemical potentials are. The structures, the spins, the orbitals that decide which states count, the changes in the larger supercell and the relaxation that follows a capture are VASP's. So are r²SCAN's own gap and band edges above, and the energy by which the perfect crystal traps a carrier, which therefore compares only roughly with the energies here.", "With r²SCAN, VASP also relaxed the states that are stable or nearly so in a larger supercell, of 144 atoms whose images lie 12.5 Å apart, and corrected them likewise. That changed their energies by +0.35 eV at +4, +0.26 eV at +3, +0.12 eV at +2, 0.00 eV at +1, +0.01 eV at +1 with the hole trapped, +0.08 eV at 0, +0.04 eV at −1 and +0.06 eV at −2. The results include those changes, while the structures, the relaxation that follows a capture and any other state's energy are the first cell's. Counting from the valence-band top, the first cell alone gave (+4/+3) at 0.77 eV; (+3/+2) at 0.77 eV; (+2/0) at 1.15 eV; (0/−1) at 4.59 eV; (−1/−2) at 4.88 eV. A still larger cell might move (+4/+2) by up to as much again, either way.", "The level (+4/+2) takes more than one electron at once, but there the charge +3 lies 0.02 eV higher, so near that a negative U isn't shown. The level (+2/0) takes more than one electron at once (negative U), and there the charge +1 lies 0.11 eV higher with its hole self-trapped (and its self-interaction taken out).", "At a charge of 0, it has 6 O at 1.74 to 2.43 Å, where Zr had 7 O at 2.05 to 2.27 Å (of which 1 O is now 2.91 Å away). At a charge of −1, with one unpaired electron and 55% of the atoms' spin on one Si, it has 3 O at 1.68 to 1.71 Å, where Zr had 7 O at 2.05 to 2.27 Å (of which 4 O are now 2.64 to 2.85 Å away), and lies 0.6 Å off the site. At a charge of +2, it has 5 O at 1.66 to 1.86 Å, where Zr had 7 O at 2.05 to 2.27 Å (of which 2 O are now 2.61 to 3.01 Å away), and lies 0.6 Å off the site, and one O atom has moved 1.5 Å towards the defect's site, and two O have formed a bond of 1.47 Å. At a charge of −2, it has 3 O at 1.76 to 1.83 Å, where Zr had 7 O at 2.05 to 2.27 Å (of which 4 O are now 2.74 to 2.82 Å away), and lies 0.5 Å off the site. At a charge of +4, it has 5 O at 1.68 to 1.78 Å, where Zr had 7 O at 2.05 to 2.27 Å (of which 2 O are now 2.50 to 3.65 Å away), and lies 0.6 Å off the site, and 2 O atoms have moved 1.3 to 1.4 Å off their sites, and two O have formed a bond of 1.49 Å.", "The following capture's numbers are only for information, and aren't settled, since one of its two states is never stable. At a charge of +1 the defect can capture an electron from the conduction-band bottom, which frees 4.19 eV. The atoms then move, by 3.1 amu^½ Å in mass-weighted distance, and give 1.35 eV to phonons, so the emission peaks at 2.83 eV. Of that relaxation, 0.32 eV is the correction for the cell's size, mostly for the ions' polarisation beyond it. The motion and its forces are only those within the cell. By the forces that set off that motion, the phonons' mean energy is 51 meV, and so the Huang–Rhys factor is 27. That makes the band 0.62 eV wide at half its height in the cold, and 0.71 eV at 300 K. The two states' parabolas cross 1.5 eV up, which is the classical barrier to capture without light. Any error in HSE06's gap passes into these energies. This capture is at the level (+1/0), 1.02 eV above the valence-band top and 4.19 eV below the conduction-band bottom. That isn't among the levels above, since the state at a charge of +1 misses being stable by 0.11 eV where it comes nearest. In that state the hole traps itself. 74% of its orbital is on one O, with 9% on another O nearby. The first O's bond to Si, of 1.74 Å, lengthens by 0.09 Å, and its 2 bonds to Zr, of 2.21 to 2.25 Å, lengthen by between 0.21 and 0.33 Å. The O moves 0.19 Å relative to those neighbours. Another bond of 2.43 Å, between one O and one Si, shortens by 0.54 Å.", "With the Fermi level at the valence-band top, the formation energy is 1.77 eV at a charge of +1. By these runs that charge is never stable.", "O₂ is taken as no richer than at 1000 K and 1 bar, and all else is at 0 K. With the Fermi level less than 0.20 eV above the valence-band top its energy is below zero, so it would form until it had pushed the Fermi level back.", "The level (+4/+2) lies inside r²SCAN's own valence band, and would leave the gap if it moved with that edge to HSE06's. The level (−1/−2) lies inside r²SCAN's own conduction band, and would leave the gap if it moved with that edge to HSE06's. By this method, but for the move of the valence-band top to HSE06's, the last hole at a charge of +4 and +2 is bound hardly more deeply, if at all, than one that traps itself in the perfect crystal, which gains 0.38 eV with its self-interaction avoided. So it may belong or pass to the host, and those charges may not be stable. An electron that might trap itself beside it wasn't sought. This Si has no valence electron left to give once the defect's charge is 0, so at +2 and +4 the further holes are on the host's atoms. Only the nearest neighbours are listed, so longer bonds may be left out. HSE06 often makes so wide a gap too narrow, by a few tenths of an eV or, in the widest, by over 2 eV, so levels may lie further from one edge or both than is given, and one just inside the true gap may be missed. The edges' error also passes into the formation energies of charged states, and of those with a shallow or localised carrier."]}, "run_times": {"this_property": ["Our DFT code, r²SCAN single point, 10 runs: from 8 s (12 atoms, 72 k-points) to 50 s (72 atoms, 1 k-point, spin-polarised, charged cell) on 4 vCPUs, summing to 4.9 min.", "Our DFT code, HSE06 single point with band energies (12 atoms, 40 k-points, bands at 5 k-points): 29 s on 16 vCPUs (AMD EPYC).", "Our DFT code, r²SCAN single point with band energies, 2 runs (12 atoms, 126 k-points): 7 s (bands at 4 k-points) and 22 s (bands at 16 k-points) on 4 vCPUs.", "Our DFT code, r²SCAN DFPT Γ-point phonons, permittivity and Born charges with their ground state (12 atoms, 72 k-points, further k-points of its own for the field's response): 28 s on 16 vCPUs (Intel Xeon).", "pydefect, finite-size charge corrections, 95 runs: 1 to 4 s each on 4 vCPUs (AMD EPYC), summing to 3.6 min.", "Its runs, timed or not, include those on the perfect crystal, and any on an element, but not those behind its hull of competing phases."]}}